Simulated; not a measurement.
{"formula": "AgRhO2", "space_group": "R-3m", "property": "point defect", "of": {"defect": "interstitial Ag"}, "method": {"name": "r²SCAN supercell at one k-point, searched from several starting structures in PBEsol, corrected for its size, and set against HSE06's band edges", "program": "VASP 6.6.1, with our DFT code for the band edges and the permittivity, and pydefect 0.10.1 for the correction", "known_error": "This sort of defect wasn't checked systematically, but donors' levels deeper than 0.1 eV were 0.4 eV from measured ones on average, and anion vacancies' 0.6 eV; formation energies were 0.5 eV off for Schottky and Frenkel pairs, nearly all in halides, and a like calculation of neutral oxygen vacancies was 0.8 eV off."}, "notes": ["Charges from +3 to −1 were calculated, in a supercell of 72 atoms whose images lie 9.9 Å apart. There, at one mean-value k-point, away from Γ, VASP relaxed twelve defect structures with PBEsol, and then, with r²SCAN, the best at each charge that the defect held. A relaxation stops, often at its first step in the second functional, once it is predicted to gain under 4 meV more in the first or 8 meV in the second, and that gain is counted. One that runs out of steps may have up to 50 meV left. The size correction (after Kumagai and Oba) uses a static permittivity of 11.8 to 12.4 by axis.", "Where Ag has a partly filled d or f shell, its levels are less sure, since r²SCAN misplaces such a shell. This method has missed carriers that trap themselves on low-spin Co in its oxides, so it may miss one on Rh here, and a level near a band edge may in truth be deeper.", "O₂ is taken as no richer than at 1000 K and 1 bar, and all else is at 0 K.", "The remaining notes are on the crystal's structure and ground state.", "r²SCAN puts Cu's and Ag's filled d levels too high, so such a compound's gap is typically 0.8 to 1.5 eV too narrow, and can close."], "caution": "Some of these results are doubtful; see the notes after them.", "values": {"host_band_gap_eV": 2.11, "stable_charges": [1, 0], "transition_levels": [{"charges": "+1/0", "above_valence_band_eV": 2.05, "below_conduction_band_eV": 0.06, "kind": "probably a shallow donor"}], "formation_energy_with_fermi_level_at_valence_band_top_eV": {"+1": 1.88, "0": 3.93}, "formation_energy_with_fermi_level_in_mid_gap_eV": 2.94, "growth_for_these_energies": {"favours_the_defect": "most", "chemical_potentials_from_elements_at_0_K_eV": {"Ag": 0.0}, "in_equilibrium_with": ["elemental Ag"]}, "unpaired_electrons": {"+1": 0, "0": 1}}, "structure": {"cell": {"a": 3.075, "c": 18.684}, "sites": [["Ag", "3a", 0, 0, 0], ["Rh", "3b", 0, 0, 0.5], ["O", "6c", 0, 0, 0.1126]], "relaxed_in": "r²SCAN", "starting_structure": "a calculated one from the Materials Project"}, "ground_state": {"method": "r²SCAN", "program": "our DFT code", "energy_above_hull_meV_per_atom": 0, "magnetic_order": "none"}, "notes_on_the_results": {"notes": ["Aligned by the mean electrostatic potential, HSE06's valence-band top lies 0.87 eV below r²SCAN's, and its conduction-band bottom 0.42 eV above r²SCAN's, whose gap is 0.82 eV with the supercell's settings. Unless it is said below, a deep level stays put while those edges move, so its depth changes by that edge's shift.", "At a charge of 0 the electron has a wide orbital made of the band's own states, so that electron's energy is counted from the conduction-band bottom, and moves with it from r²SCAN to HSE06.", "At a charge of +1, it has 3 O at 2.41 Å and 3 Ag at 2.53 Å. At a charge of 0, with one unpaired electron, it has 2 O at 2.29 to 2.36 Å and 3 Ag at 2.51 to 2.74 Å, and 2 Ag atoms have moved 0.9 to 1.0 Å away from it.", "With the Fermi level at the valence-band top, the formation energy is 6.35 eV at a charge of −1. By these runs that charge is never stable, and in a larger cell the defect may not keep it.", "The level (+1/0) is probably shallow, since nearly all of its depth is the correction for the cell's size. Each charge's spin was chosen at a k-point that splits degenerate levels, and in PBEsol unless another came close there, so a higher one may be the true one. Only its likeliest places were calculated, so a lower one may have been missed. Only the nearest neighbours are listed, so longer bonds may be left out."]}, "run_times": {"this_property": ["Our DFT code, r²SCAN single point (4 atoms, 256 k-points): 4 s on 4 vCPUs (AMD EPYC).", "Our DFT code, HSE06 single point with band energies (4 atoms, 432 k-points, bands at 4 k-points): 52 s on 16 vCPUs (AMD EPYC).", "Our DFT code, r²SCAN single point with band energies (4 atoms, 432 k-points, bands at 4 k-points): 4 s on 4 vCPUs (AMD EPYC).", "Our DFT code, r²SCAN DFPT Γ-point phonons, permittivity and Born charges with their ground state (4 atoms, 400 k-points, further k-points of its own for the field's response): 33 s on 4 vCPUs (Intel Xeon).", "pydefect, finite-size charge corrections, 12 runs: 2 to 3 s each on 4 vCPUs (AMD EPYC), summing to 35 s.", "Its runs, timed or not, include those on the perfect crystal, and any on an element, but not those behind its hull of competing phases."]}}